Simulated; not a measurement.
{"formula": "BaMgF4", "space_group": "Cmc2_1", "property": "relaxed structure and ground state", "method": {"name": "optB88-vdW", "program": "VASP 6.6.1", "in_general": "The crystal is relaxed with density functional theory in VASP, a plane-wave PAW code, using optB88-vdW, a nonlocal van der Waals functional, with spin. DFT starts from a learned potential's guess (PET-MAD or PET-OMat) where that lies near the starting structure, and from the starting structure too where the guess goes far. A few collinear magnetic orders are tried wherever a moment survives, and the relaxation keeps the starting symmetry unless such an order lowers it. All this is at 0 K, for perfectly ordered crystals, without zero-point energy, spin–orbit coupling or a Hubbard U. VASP gives the energies, forces and stresses, and our own optimiser moves the atoms and the cell, with the stress corrected for the finite cutoff."}, "structure": {"cell": {"a": 4.141, "b": 14.538, "c": 5.841}, "sites": [["Ba", "4a", 0, 0.1483, 0], ["Mg", "4a", 0, 0.414, 0.0374], ["F", "4a", 0, 0.0792, 0.5466], ["F", "4a", 0, 0.303, 0.2343], ["F", "4a", 0, 0.3334, 0.7708], ["F", "4a", 0, 0.4742, 0.3502]], "relaxed_in": "optB88-vdW", "starting_structure": "a measured one from the Crystallography Open Database", "before_relaxation": {"space_group": "Cmc2_1", "cell": {"a": 4.127, "b": 14.515, "c": 5.82}, "sites": [["Ba", "4a", 0, 0.1483, 0], ["Mg", "4a", 0, 0.4145, 0.0342], ["F", "4a", 0, 0.0789, 0.5434], ["F", "4a", 0, 0.3045, 0.2297], ["F", "4a", 0, 0.3347, 0.7692], ["F", "4a", 0, 0.4755, 0.345]]}}, "values": {"volume_Å3_per_atom": 14.65, "density_g_per_cm3": 4.49, "formation_energy_eV_per_atom": -3.969, "band_gap_eV": 7.11, "least_direct_gap_eV": 7.15, "magnetic_order": "none"}, "measured": ["Measured at 250 K: a = 4.127 Å, b = 14.515 Å and c = 5.820 Å (Posse et al., Acta Crystallographica B, 2009; COD 2104451). The relaxed volume is 0.9% larger. In the measured cell, the relaxed fractional coordinates put every atom within 0.03 Å of its measured place."], "notes_on_the_results": {"notes": ["Relaxed BaMgF₄: space group Cmc2_1, 12 atoms in the primitive cell, 14.65 Å³ per atom, 4.49 g/cm³", "Neighbours: Ba has 11 F at 2.62 to 3.35 Å [2 more F at 3.86 Å]. Mg has 6 F at 1.95 to 2.07 Å [MgF₆ octahedron, angles 80 to 98°]. F1 has 2 Mg at 2.07 Å (174° apart) and 3 Ba (1 at 2.83, 1 at 3.32 and 1 at 3.35 Å). F2 has 1 Mg at 1.98 Å and 3 Ba (1 at 2.63 and 2 at 2.68 Å). F3 has 1 Mg at 1.95 Å and 3 Ba (2 at 2.62 and 1 at 3.01 Å). F4 has 2 Mg at 1.96 and 2.03 Å (150° apart) and 2 Ba at 2.87 Å. The shortest Ba–Mg distance is 3.52 Å and Mg–Mg 3.84 Å.", "Formation energy: −3.969 eV per atom, from bcc Ba (space group Im-3m), hcp Mg (space group P6_3/mmc) and F₂ molecules.", "Magnetism: no moments survive from a start with parallel spins.", "Band gap (optB88-vdW): 7.11 eV, indirect, from a point near k = (0.46, 0.03, 0) to Γ. The least direct gap is 7.15 eV, at Γ. Here k is in the reciprocal axes of the conventional cell."]}, "run_times": {"this_calculation": ["VASP, optB88-vdW single point, 2 runs (12 atoms): 56 s (36 k-points, spin-polarised, light settings) and 90 s (144 k-points) on 16 vCPUs.", "The learned potential PET-OMat, finite-difference Hessian to precondition DFT's relaxation (12 atoms): 13 s on 4 vCPUs (AMD EPYC).", "VASP, optB88-vdW relaxation (12 atoms, 36 k-points, 3 steps): 1.7 min on 16 vCPUs (AMD EPYC).", "VASP, optB88-vdW single point with band energies (12 atoms, 48 k-points, bands at 119 k-points): 2.7 min on 16 vCPUs (Intel Xeon).", "Together these used 1.9 vCPU-hours."]}}